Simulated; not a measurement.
{"formula": "Rh3GaAl2", "space_group": "P4/mmm", "property": "orbital make-up of the electronic states", "method": {"name": "r²SCAN, with Löwdin's projections of the states", "program": "our DFT code", "known_error": "In our tests on 61 crystals, our DFT code and VASP agreed within 0.05 eV on a centre and 1 point on a share nine times in ten, but another choice of orbitals often changes a share by 10 to 60% of itself, and typically moves a centre by 0.1 eV, or by 0.3 for an early metal's d and 0.7 for a metal's p."}, "notes": ["Our DFT code projects the states on free atoms' orbitals, made orthogonal by Löwdin's method, and our own script averages over energy, so counts and shares are approximate.", "A shell's centre is the mean energy of the middle 80% of its filled states, over all its element's atoms, and its marks are the means around their 10% and 90% points. Its count includes its share of the bonds, so a formally empty shell has one too.", "Energies are from the Fermi level, and states are counted down to −12 eV, or −17 for Ga 4s, Ga 4p and Al 3p. A shell may have gaps between its marks, so its centre is a mean and needn't be a level. Weight in a distant band can pull a mark far out, and the centre too.", "Densities of states are of both spins, and are converged to about 5%, except beside narrow peaks and in dips. Those at the Fermi level are averaged over about 0.1 eV, so beside a steep edge they take in its tail.", "The rest of the states lies in shells that aren't named, such as most elements' outer s, or in no orbital, as between the atoms. Most metals' empty p shells aren't projected on, so their neighbours' counts and shares take in part of that weight."], "structure": {"cell": {"a": 2.986, "c": 8.952}, "sites": [["Rh", "1a", 0, 0, 0], ["Rh", "2g", 0, 0, 0.3322], ["Ga", "1d", 0.5, 0.5, 0.5], ["Al", "2h", 0.5, 0.5, 0.1657]], "relaxed_in": "r²SCAN", "starting_structure": "a calculated one from the Open Quantum Materials Database"}, "values": {"filled_shells": {"Rh 4d": {"electrons_per_atom": 8.5, "centre_eV": -3.55, "lower_mark_eV": -6.0, "upper_mark_eV": -1.9}, "Ga 4s": {"electrons_per_atom": 1.0, "centre_eV": -8.53, "lower_mark_eV": -10.7, "upper_mark_eV": -5.4}, "Ga 4p": {"electrons_per_atom": 2.1, "centre_eV": -5.06, "lower_mark_eV": -8.9, "upper_mark_eV": -1.9}, "Al 3p": {"electrons_per_atom": 2.0, "centre_eV": -4.93, "lower_mark_eV": -8.4, "upper_mark_eV": -1.9}}, "states_at_the_fermi_level_per_eV_per_atom": 0.24, "mean_states_per_eV_per_atom_in_ranges_from_the_fermi_level": {"−1.5 to 0 eV": 0.19, "−0.3 to 0 eV": 0.18, "0 to 0.3 eV": 0.51, "0 to 1.5 eV": 0.44}, "shares_at_the_fermi_level_percent": {"Rh 4d": 65, "Al 3p": 18, "Ga 4p": 10, "Ga 4s": 1, "the rest": 6}, "states_at_the_fermi_level_per_eV_per_atom_of_its_element": {"Rh 4d": 0.31, "Ga 4s": 0.012, "Ga 4p": 0.15, "Al 3p": 0.13}}, "ground_state": {"method": "r²SCAN", "program": "our DFT code", "energy_above_hull_meV_per_atom": 0, "magnetic_order": "none"}, "notes_on_the_results": {"notes": ["Within 1.5 eV of the Fermi level the density of states, per eV and atom and averaged over about 0.1 eV, is highest (0.77) at +0.30 eV. It stays above half of that from +0.12 to +0.88 eV. Within 1.5 eV of the Fermi level it is lowest (0.15) at −0.55 eV."]}, "run_times": {"this_property": ["Our DFT code, r²SCAN single point with density of states (6 atoms, 576 k-points, 3,872-point k-mesh for the density of states): 30 s on 4 vCPUs (AMD EPYC)."]}}